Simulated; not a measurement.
{"formula": "Ni3TeO6", "space_group": "R3", "property": "relaxed structure and ground state", "method": {"name": "LDA", "program": "dft", "in_general": "The crystal is relaxed with density functional theory in a plane-wave PAW code, using LDA, the local density approximation, with spin. DFT starts from a learned potential's guess (PET-MAD or PET-OMat) where that lies near the starting structure, and from the starting structure too where the guess goes far. A few collinear magnetic orders are tried wherever a moment survives, and the relaxation keeps the starting symmetry unless such an order lowers it. All this is at 0 K, for perfectly ordered crystals, without zero-point energy, spin–orbit coupling, a Hubbard U or long-range dispersion forces.", "caveats": ["The ground state's runs didn't search the filling of the open d or f shell, so a state of lower energy, perhaps with a gap, may have been missed.", "Its PAW files were made for PBE, and in tests two programs' LDA formation energies typically differed by 0.01 eV per atom, and by 0.02 in oxides."]}, "values": {"volume_Å3_per_atom": 9.83, "density_g_per_cm3": 6.75, "formation_energy_eV_per_atom": -1.02, "band_gap_eV": 0.0, "magnetic_order": "ferrimagnetic", "net_spin_moment_μB_per_formula_unit": 2.0, "largest_atomic_spin_moment_μB": 1.36}, "structure": {"cell": {"a": 5.009, "c": 13.572}, "sites": [["Ni", "3a", 0, 0, 0], ["Ni", "3a", 0, 0, 0.2003], ["Ni", "3a", 0, 0, 0.497], ["Te", "3a", 0, 0, 0.6962], ["O", "9b", 0.0267, 0.6622, 0.7628], ["O", "9b", 0.025, 0.3644, 0.2641]], "relaxed_in": "LDA", "starting_structure": "a measured one from the Crystallography Open Database", "before_relaxation": {"space_group": "R3", "cell": {"a": 5.109, "c": 13.767}, "sites": [["Ni", "3a", 0, 0, 0], ["Ni", "3a", 0, 0, 0.2017], ["Ni", "3a", 0, 0, 0.4939], ["Te", "3a", 0, 0, 0.6958], ["O", "9b", 0.032, 0.6917, 0.7659], ["O", "9b", 0.04, 0.3702, 0.2718]]}}, "measured": ["Measured at 292 K: a = 5.109 Å and c = 13.767 Å (Becker and Berger, Acta Crystallographica E, 2006; COD 2211031). The relaxed volume is 5.2% smaller. In the measured cell, the relaxed fractional coordinates put every atom within 0.14 Å of its measured place. One Te atom's 6 nearest O in the measured crystal lie at a mean of 1.94 Å, and in the relaxed one the same atoms lie at a mean of 2.01 Å. Either the calculation or the measurement may be at fault, since published coordinates are often much less sure than the cell."], "notes_on_the_results": {"notes": ["Relaxed Ni₃TeO₆: space group R3, 10 atoms in the primitive cell, 9.83 Å³ per atom, 6.75 g/cm³", "Neighbours: Ni1 has 6 O (3 at 1.96 and 3 at 2.01 Å) [NiO₆ octahedron, angles 82 to 99°]. Ni2 has 6 O (3 at 1.97 and 3 at 2.08 Å) [NiO₆ octahedron, angles 79 to 102°]. Ni3 has 6 O (3 at 1.96 and 3 at 2.05 Å) [NiO₆ octahedron, angles 81 to 100°]. Te has 6 O (3 at 1.98 and 3 at 2.03 Å) [TeO₆ octahedron, angles 81 to 101°]. O1 has 3 Ni (1 at 1.96, 1 at 2.01 and 1 at 2.08 Å) and 1 Te at 1.98 Å. O2 has 3 Ni (1 at 1.96, 1 at 1.97 and 1 at 2.05 Å) and 1 Te at 2.03 Å. The shortest Ni–Ni distance is 2.72 Å.", "Formation energy: −1.020 eV per atom, from ferromagnetic fcc Ni (space group Fm-3m), trigonal Te (space group P3_121) and O₂ molecules.", "Magnetism: ferrimagnetic, with a net moment of 2.00 μB per formula unit (μ₀M = 0.237 T). Spins are opposed in all of the Ni1–Ni2 pairs at 2.72 Å and in none of the Ni2–Ni3 pairs at 2.93 Å. The moments within atomic spheres, whose radii are about 0.4 of each atom's shortest bond and so grow with it, are Ni1 −1.08, Ni2 1.36, Ni3 1.24, O1 0.04, O2 0.09 μB.", "This is the lowest state found from 17 collinear starts. On the structure relaxed from parallel spins, rougher runs with fewer k-points give the states these energies in meV per Ni, by the share of pairs that are opposed: this order (all of Ni1–Ni2 at 2.75 Å, none of Ni2–Ni3 at 2.96 Å, all of Ni1–Ni2 at 3.39 Å and all of Ni1–Ni3 at 3.70 Å), −74; none of Ni1–Ni2 at 2.75 Å, none of Ni2–Ni3 at 2.96 Å, all of Ni1–Ni2 at 3.39 Å and all of Ni1–Ni3 at 3.70 Å, −66; none of Ni1–Ni2 at 2.75 Å, 1/3 of Ni2–Ni3 at 2.96 Å, 1/3 of Ni1–Ni2 at 3.39 Å and 2/3 of Ni1–Ni3 at 3.70 Å, −53; parallel (1.5 μB on Ni), 0. With each relaxed and with the full k-points, this state lies 102 meV per Ni below parallel spins. The list leaves out further states, from −52 up.", "Band gap (LDA): none, as the valence and conduction bands overlap, by at least 0.03 eV. The density of states at the Fermi level, averaged over about 0.1 eV, is 0.03 per eV per atom. Its spin polarisation is 42%, in favour of the minority spin."]}, "run_times": {"this_calculation": ["LDA single point, 10 runs: from 10 s (10 atoms, 98 k-points, spin-polarised) to 20 s (20 atoms, 108 k-points, spin-polarised, light settings) on 4 vCPUs (Intel Xeon), summing to 2.5 min.", "LDA single point, 10 runs (spin-polarised): from 7 s (20 atoms, 108 k-points, light settings) to 35 s (10 atoms, 10×10×10 k-mesh) on 16 vCPUs (AMD EPYC), summing to 2.0 min.", "LDA relaxation, 6 runs: from 6 s (10 atoms, 6×6×6 k-mesh, spin-polarised, 7 steps) to 19 s (10 atoms, 432 k-points, 9 steps) on 16 vCPUs (AMD EPYC), summing to 58 s.", "LDA single point with band energies, 4 runs (10 atoms, 10×10×10 k-mesh, spin-polarised): from 13 s (bands at 10 k-points) to 28 s (bands at 671 k-points) on 16 vCPUs (AMD EPYC), summing to 91 s.", "Together these used 83 vCPU-minutes."]}}